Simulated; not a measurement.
{"material": "amorphous SiO₂/largely crystalline HfO₂ with an oxide layer of 50% C and 50% Dy", "family": "dipole layers between amorphous silica and largely crystalline hafnia", "design": {"dopant": "Dy", "codopant": "C", "share": 50}, "added_cations_1e14_per_cm2": {"C": 3.63, "Dy": 3.63}, "method": "Learned potentials made this structure. NEP89 quenched the two films, and PET-MAD relaxed them, and then, with every mass set to 25 u, melted the middle of the stack at 5000 K, held it at 3200 K for 4.5 ps, cooled it to 1400 K in 9 ps and then to 100 K, and relaxed it. r²SCAN in our DFT code at 500 eV (PAW, Γ point, dipole correction) then relaxed it for up to 12 steps, towards 0.12 eV/Å. Atoms tagged 0 stayed where the potentials put them, and those tagged 2 moved as one body. The undoped stacks' and crystalline oxides' values were calculated beforehand in our DFT code, with the same PAW files. A threshold shift is the vacuum step of a blank, which is the same stack with a layer of HfO₂, less this stack's. The learned potential is poor for open 4f shells, so it melted Y in place of Dy, and only the DFT relaxation tells the two apart. There Dy is trivalent, with its 4f electrons held in the core, so their levels are left out of the gap. In trials with C alone, no chain of bonds joined the silica to the hafnia in 12 of 16 cells. The shift of such a cell is that of two separate faces with the oxide between them, and not of a bonded gate stack. About half of the carbon was free CO₂.", "check_against_measurements": "This method missed its check: for six elements, differences between mean shifts were 0.32 V off, where 0.25 was allowed and predicting no change gives 0.44. That supports a large change's direction, and not its size. The other quantities are unchecked. No measured shift was compared for C. Measured with Dy alone, in other stacks: about −0.25 V from a 1 nm cap, of which an unknown share reached the interface (Van Elshocht et al., Journal of Vacuum Science and Technology B 27, 209, 2009).", "limits": "There is no silicon channel, gate metal or fixed charge, and the layer was put at the interface by hand. The potentials have no explicit long-range electrostatics. PET-MAD's energies favour large dipoles more than r²SCAN's do, so it probably exaggerates differences between layers. The slab's free faces can set its gap. The melt's height is fixed by an assumed volume for each oxide, which the added thickness mostly repeats.", "note": "This is one small glass. Its step scatters from glass to glass by 0.6 to 1.2 V, depending on the layer, so only the mean of many is a prediction. A state's shares are as our DFT code divides it among the atoms, and another division would give other shares.", "caution": "Some of these results are doubtful; see the notes after them.", "zero_of_the_shifts": "The blank only adds HfO₂ to HfO₂, which should shift nothing, yet its vacuum step lies 0.26 ± 0.05 V from that of the stack with no layer, for an unknown cause. So the zero of these shifts is unsure by about that much, and those from the blank were mostly more negative than the measured ones.", "threshold_shift_of_all_cells_V": {"mean": -0.302, "standard_error": 0.087, "cells": 124, "mean_from_the_stack_with_no_layer": -0.033}, "r2SCAN": {"vacuum_step_hafnia_less_silica_eV": -0.178, "slab_gap_eV": 4.122, "highest_filled_state_shares": {"O": 0.95, "Si": 0.0, "Hf": 0.04, "C": 0.0, "Dy": 0.01}, "lowest_empty_state_shares": {"O": 0.61, "Si": 0.39, "Hf": 0.0, "C": 0.0, "Dy": 0.0}, "threshold_shift_V": -1.088, "largest_force_left_eV_per_angstrom": 0.117, "dopants": {"C": {"effective_coordination_number": 2.69, "oxygen_bond_angstrom": 1.249, "share_of_its_oxygens_on_Si": 0.09, "share_of_its_oxygens_on_Hf": 0.27}, "Dy": {"effective_coordination_number": 5.69, "oxygen_bond_angstrom": 2.257, "share_of_its_oxygens_on_Si": 0.1, "share_of_its_oxygens_on_Hf": 0.65}}, "Si_O_Si_bridges": 47, "oxygens_on_one_Si": 2, "O_O_bonds": 0}, "structure_from_the_learned_potentials": {"cell_angstrom": [10.5, 10.5, 30.0], "elements": "O O Si O O O O O O Si Si O Si Si Si O O O Si O O O Si O O O Si Si O O Si O O O Si O Si O O Si O O O O O Si O Si O Si Si O O Si Si Si O O O O O Si O O O O Si Si O O O O Hf O O Hf Hf O O Hf O O O Hf O O O O O O O O O Hf O O O Hf Hf O O Hf O Hf O O Hf O Hf O Hf O O O Hf O Hf Hf O O O O O Hf Hf O Hf Hf Hf Hf O O O O O O Hf O O O O Hf O O O C C O O Dy O O O Dy O O O Dy O Dy O C C O O O", "tags": "0111101110000010111110111110000101101110001000100110001101101110110101012112212111112221121122221122211112222121211112222211211211111122112222221111111111111111111111", "positions_angstrom": [[4.499, 5.243, 8.175], [1.837, 2.354, 9.927], [5.598, 4.485, 12.141], [4.068, 5.316, 18.931], [3.048, 8.448, 12.039], [5.368, 9.921, 8.005], [6.76, 5.355, 12.903], [9.7, 0.264, 9.893], [10.074, 5.657, 10.763], [0.792, 3.009, 8.826], [7.914, 2.068, 6.551], [8.447, 5.785, 8.685], [2.76, 0.124, 5.811], [0.438, 2.083, 6.041], [8.976, 6.557, 9.978], [2.792, 8.955, 5.398], [1.434, 5.584, 12.573], [9.598, 8.045, 9.674], [10.289, 5.416, 12.37], [7.698, 6.782, 10.96], [0.454, 9.153, 11.655], [0.823, 3.657, 5.656], [4.111, 8.471, 10.819], [5.984, 1.143, 10.032], [8.293, 9.41, 11.504], [8.084, 1.993, 11.273], [1.688, 1.898, 11.505], [3.788, 9.513, 8.199], [1.086, 4.467, 8.107], [6.609, 2.054, 5.546], [2.963, 7.455, 6.228], [4.25, 7.058, 10.094], [4.731, 3.863, 5.921], [5.835, 2.872, 12.214], [4.305, 5.493, 9.754], [4.02, 1.155, 5.392], [2.679, 4.662, 12.042], [9.241, 6.535, 13.064], [5.601, 8.867, 11.242], [8.201, 5.135, 7.228], [9.337, 1.757, 5.798], [6.716, 5.608, 6.659], [0.112, 1.716, 11.806], [8.079, 3.522, 7.255], [2.84, 0.066, 7.43], [6.01, 0.874, 8.421], [5.562, 4.832, 10.551], [5.057, 2.26, 6.079], [9.622, 5.495, 6.457], [9.514, 1.73, 10.617], [6.546, 1.59, 11.508], [3.342, 8.028, 7.705], [1.396, 0.926, 5.351], [5.08, 5.308, 6.646], [1.85, 9.473, 12.413], [7.684, 6.67, 12.578], [7.493, 1.018, 7.742], [2.328, 0.492, 12.05], [4.135, 4.91, 12.767], [1.676, 6.366, 6.245], [2.948, 4.881, 10.44], [6.834, 9.298, 12.174], [9.85, 2.938, 9.586], [4.261, 6.503, 5.848], [3.504, 9.556, 9.783], [9.794, 4.048, 12.98], [0.707, 5.04, 6.595], [9.667, 9.334, 10.664], [0.707, 1.94, 7.623], [2.341, 3.1, 12.359], [5.08, 1.998, 7.692], [6.457, 0.339, 12.569], [9.064, 4.797, 23.11], [0.649, 0.022, 19.029], [10.32, 5.431, 18.86], [3.812, 2.21, 24.216], [7.312, 2.211, 24.218], [0.658, 7.861, 18.776], [5.561, 6.16, 24.591], [2.134, 3.989, 19.098], [8.928, 7.617, 20.351], [2.03, 7.668, 20.911], [5.508, 5.48, 16.046], [7.351, 6.383, 20.57], [0.308, 8.934, 22.834], [9.065, 3.355, 24.64], [3.812, 8.933, 22.831], [7.302, 5.343, 18.792], [9.07, 0.855, 17.651], [3.816, 6.211, 22.632], [5.596, 5.059, 20.965], [9.01, 5.072, 20.977], [7.306, 8.932, 22.833], [9.056, 10.046, 23.117], [7.31, 6.213, 22.632], [9.057, 0.911, 24.59], [2.043, 5.16, 20.746], [9.051, 3.736, 19.208], [5.56, 10.049, 23.12], [7.316, 3.683, 22.824], [2.061, 3.352, 24.634], [7.318, 1.135, 20.501], [5.671, 7.598, 20.437], [0.383, 1.361, 20.528], [9.107, 2.378, 20.7], [0.312, 6.214, 22.631], [5.564, 4.799, 23.109], [5.561, 0.914, 24.597], [0.309, 7.456, 24.22], [3.572, 7.865, 18.894], [3.81, 7.457, 24.22], [3.745, 2.774, 18.955], [9.056, 8.601, 24.645], [5.52, 2.336, 20.752], [5.544, 3.759, 19.266], [0.886, 7.788, 15.561], [3.812, 6.535, 20.527], [0.31, 2.21, 24.214], [2.06, 6.157, 24.587], [3.814, 3.681, 22.822], [2.06, 0.911, 24.587], [0.308, 0.962, 22.631], [9.197, 1.553, 15.534], [5.416, 9.157, 19.132], [7.307, 7.457, 24.221], [9.015, 7.836, 17.325], [0.149, 6.542, 17.12], [2.06, 10.044, 23.115], [2.086, 9.171, 19.499], [0.211, 6.604, 20.485], [9.069, 10.397, 20.931], [9.276, 5.533, 16.087], [0.44, 2.901, 18.988], [3.072, 8.069, 15.362], [3.818, 0.962, 22.633], [2.06, 8.6, 24.643], [3.788, 1.306, 20.538], [1.95, 5.424, 17.372], [7.308, 0.963, 22.634], [0.312, 3.682, 22.82], [5.557, 8.604, 24.649], [2.064, 4.796, 23.109], [9.06, 6.159, 24.589], [5.563, 3.357, 24.635], [2.099, 2.439, 20.789], [5.929, 4.218, 16.146], [1.784, 2.599, 15.48], [5.796, 7.932, 17.524], [1.007, 3.432, 15.24], [8.975, 3.694, 14.917], [7.272, 2.704, 19.099], [3.763, 10.39, 19.012], [9.049, 3.036, 17.149], [7.396, 6.599, 16.882], [2.118, 10.394, 21.081], [6.784, 3.825, 15.306], [7.022, 8.035, 13.229], [3.85, 6.642, 17.078], [1.64, 9.218, 14.04], [9.227, 9.419, 18.806], [2.566, 1.797, 15.743], [9.102, 1.753, 16.792], [1.897, 8.317, 15.002], [7.106, 10.206, 19.007], [5.505, 3.522, 17.102], [5.512, 10.31, 20.996]]}, "structure_after_r2SCAN": {"cell_angstrom": [10.5, 10.5, 30.0], "elements": "O O Si O O O O O O Si Si O Si Si Si O O O Si O O O Si O O O Si Si O O Si O O O Si O Si O O Si O O O O O Si O Si O Si Si O O Si Si Si O O O O O Si O O O O Si Si O O O O Hf O O Hf Hf O O Hf O O O Hf O O O O O O O O O Hf O O O Hf Hf O O Hf O Hf O O Hf O Hf O Hf O O O Hf O Hf Hf O O O O O Hf Hf O Hf Hf Hf Hf O O O O O O Hf O O O O Hf O O O C C O O Dy O O O Dy O O O Dy O Dy O C C O O O", "tags": "0111101110000010111110111110000101101110001000100110001101101110110101012112212111112221121122221122211112222121211112222211211211111122112222221111111111111111111111", "positions_angstrom": [[4.499, 5.243, 8.175], [1.854, 2.379, 9.903], [5.634, 4.518, 12.143], [3.354, 5.462, 18.57], [3.053, 8.49, 12.027], [5.368, 9.921, 8.005], [6.88, 5.36, 12.869], [9.604, 0.37, 9.803], [10.176, 5.846, 10.675], [0.792, 3.009, 8.826], [7.914, 2.068, 6.551], [8.447, 5.785, 8.685], [2.76, 0.124, 5.811], [0.438, 2.083, 6.041], [8.989, 6.64, 9.912], [2.792, 8.955, 5.398], [1.46, 5.594, 12.551], [9.467, 8.146, 9.486], [10.325, 5.484, 12.272], [7.731, 6.824, 10.928], [0.543, 9.197, 11.274], [0.823, 3.657, 5.656], [4.139, 8.493, 10.824], [5.995, 1.158, 10.027], [8.346, 9.435, 11.482], [8.086, 2.058, 11.28], [1.705, 1.929, 11.478], [3.788, 9.513, 8.199], [1.086, 4.467, 8.107], [6.609, 2.054, 5.546], [2.963, 7.455, 6.228], [4.282, 7.084, 10.09], [4.731, 3.863, 5.921], [5.864, 2.906, 12.2], [4.336, 5.517, 9.756], [4.02, 1.155, 5.392], [2.712, 4.683, 12.032], [9.333, 6.643, 12.981], [5.634, 8.893, 11.233], [8.201, 5.135, 7.228], [9.337, 1.757, 5.798], [6.716, 5.608, 6.659], [0.129, 1.717, 11.775], [8.079, 3.522, 7.255], [2.84, 0.066, 7.43], [6.01, 0.874, 8.421], [5.605, 4.879, 10.555], [5.057, 2.26, 6.079], [9.622, 5.495, 6.457], [9.506, 1.795, 10.613], [6.56, 1.613, 11.5], [3.342, 8.028, 7.705], [1.396, 0.926, 5.351], [5.08, 5.308, 6.646], [1.81, 9.516, 12.224], [7.769, 6.73, 12.54], [7.493, 1.018, 7.742], [2.363, 0.523, 11.961], [4.171, 4.95, 12.744], [1.676, 6.366, 6.245], [2.984, 4.896, 10.431], [6.88, 9.331, 12.152], [9.863, 3.007, 9.597], [4.261, 6.503, 5.848], [3.523, 9.569, 9.78], [9.702, 4.13, 12.776], [0.707, 5.04, 6.595], [9.634, 9.408, 10.5], [0.707, 1.94, 7.623], [2.357, 3.126, 12.337], [5.08, 1.998, 7.692], [6.494, 0.364, 12.551], [8.345, 5.016, 22.68], [-0.077, 0.187, 18.592], [9.598, 5.604, 18.432], [3.094, 2.429, 23.785], [6.594, 2.43, 23.787], [-0.055, 8.016, 18.377], [4.842, 6.378, 24.16], [1.423, 4.143, 18.695], [8.194, 7.8, 19.887], [1.323, 7.879, 20.496], [4.915, 5.643, 15.575], [6.63, 6.565, 20.144], [-0.41, 9.153, 22.404], [8.346, 3.574, 24.209], [3.093, 9.152, 22.401], [6.606, 5.504, 18.363], [8.332, 0.996, 17.17], [3.097, 6.43, 22.201], [4.913, 5.24, 20.541], [8.295, 5.266, 20.544], [6.588, 9.151, 22.402], [8.338, 10.265, 22.687], [6.591, 6.432, 22.201], [8.339, 1.13, 24.159], [1.302, 5.362, 20.318], [8.328, 3.905, 18.765], [4.841, 10.268, 22.69], [6.598, 3.902, 22.393], [1.342, 3.572, 24.203], [6.604, 1.305, 20.066], [4.944, 7.781, 20.029], [-0.341, 1.537, 20.091], [8.383, 2.568, 20.262], [-0.406, 6.433, 22.2], [4.846, 5.018, 22.678], [4.842, 1.133, 24.166], [-0.41, 7.675, 23.79], [2.857, 8.021, 18.449], [3.092, 7.676, 23.79], [3.038, 2.93, 18.527], [8.337, 8.82, 24.214], [4.808, 2.519, 20.333], [4.837, 3.925, 18.86], [0.527, 8.01, 15.405], [3.08, 6.735, 20.115], [-0.408, 2.429, 23.784], [1.341, 6.376, 24.156], [3.096, 3.9, 22.391], [1.342, 1.13, 24.157], [-0.411, 1.181, 22.2], [8.392, 1.716, 15.054], [4.709, 9.319, 18.707], [6.588, 7.676, 23.791], [8.374, 8.004, 16.846], [-0.497, 6.7, 16.736], [1.341, 10.264, 22.685], [1.375, 9.353, 19.059], [-0.512, 6.787, 20.063], [8.362, 10.593, 20.492], [8.645, 5.667, 15.667], [-0.285, 3.069, 18.557], [2.699, 8.118, 14.964], [3.099, 1.181, 22.202], [1.341, 8.819, 24.212], [3.075, 1.479, 20.101], [1.275, 5.552, 16.987], [6.589, 1.182, 22.203], [-0.406, 3.902, 22.389], [4.839, 8.823, 24.219], [1.345, 5.016, 22.678], [8.342, 6.378, 24.158], [4.844, 3.576, 24.204], [1.383, 2.632, 20.348], [5.252, 4.364, 15.727], [1.054, 2.221, 15.297], [5.147, 8.034, 17.165], [0.395, 3.179, 15.209], [8.346, 3.871, 14.488], [6.555, 2.856, 18.648], [3.056, 10.554, 18.577], [8.328, 3.181, 16.69], [6.75, 6.747, 16.473], [1.4, 10.593, 20.636], [6.098, 3.866, 14.936], [7.057, 8.058, 13.2], [3.222, 6.699, 16.707], [1.223, 9.286, 13.749], [8.512, 9.579, 18.359], [1.73, 1.287, 15.394], [8.341, 1.902, 16.321], [1.516, 8.432, 14.731], [6.404, 10.357, 18.589], [4.729, 3.737, 16.69], [4.789, 10.5, 20.555]]}, "notes_on_the_results": {"known_limit": "Where our DFT code holds a lanthanide's 4f shell in the core, it uses pslibrary's PAW files with an added f projector. That projector was set by agreement with VASP, so a repeat in VASP isn't wholly independent. "}, "run_times": ["melt and quench of 2 cells with the learned potential PET-MAD, 64 runs (166 atoms): 3,417 to 6,874 s each on 4 vCPUs (AMD EPYC, Intel Xeon).", "r²SCAN relaxation in our DFT code, 124 runs (166 atoms): 164 to 922 s each on 16 vCPUs (AMD EPYC, Intel Xeon).", "HSE06 single point in our DFT code, 4 runs (166 atoms): 474 to 797 s each on 16 vCPUs (AMD EPYC, Intel Xeon)."]}